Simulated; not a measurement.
{"series": "A free film of polar orthorhombic (Pca2₁) HfO2 with (100) faces, 6 layers of cations thick, at its crystal's own lattice, with n × (O added as a peroxide) on each face of the cell", "what_changes": "the number n", "about": "These values are gathered from the members' own records, and the series may have further members that aren't given here. A pair of members is compared in the methods that have both. The methods disagree on it if two put it in opposite orders, each by more than any stated margin, and it's otherwise too close to tell if one is within that margin. Signs are counted likewise. A percentage is null where the mean size is within the margin. Agreement between methods doesn't show that they're right.", "quantities": [{"quantity": "the mean surface energy of its two faces, against free O2 at 0 K, in J/m²", "methods_and_checks": ["Single points, in VASP unless another code is named, on r²SCAN+rVV10 structures that the learned potential PET-MAD searched, at 0 K with static nuclei. One-shot HSE06 is HSE06's energy and levels on r²SCAN+rVV10's orbitals, without self-consistency. It hasn't been checked against measurements. A search with twice the effort, from another seed, found a lower form, by over 0.02 J/m², in 3 of 34 films with an ending or moved ions that keep their phase. The largest gain was 0.09 J/m², or 8% of their mean surface energy. The records give the forms so found, but a film with no such start may have missed as much."], "members": [{"member": "n = 1", "note": "The bare film that its change counts from is only metastable, 0.06 J/m² over one that has left the phase, in r²SCAN+rVV10.", "r²SCAN+rVV10": 1.957, "r²SCAN": 1.757, "PBEsol": 1.592, "LDA": 1.668, "one-shot HSE06": 1.709, "HSE06": 1.7}, {"member": "n = 2", "note": "The bare film that its change counts from is only metastable, 0.06 J/m² over one that has left the phase, in r²SCAN+rVV10.", "r²SCAN+rVV10": 2.375, "r²SCAN": 2.233, "PBEsol": 1.955, "LDA": 1.845, "one-shot HSE06": 2.239, "HSE06": 2.227}], "agreement": {"margin": 0.02, "all methods": {"on_each_member's_sign": {"agree": 2, "disagree": 0}, "on_each_pair's_order": {"agree": 1, "disagree": 0}}, "r²SCAN against r²SCAN+rVV10": {"on_each_member's_sign": {"agree": 2, "disagree": 0}, "on_each_pair's_order": {"agree": 1, "disagree": 0}, "mean_difference": -0.171, "mean_absolute_difference_as_percent_of_the_mean_size": 7.9, "mean_absolute_difference_in_changes_between_members_as_percent_of_their_mean_size": 13.9}, "PBEsol against r²SCAN+rVV10": {"on_each_member's_sign": {"agree": 2, "disagree": 0}, "on_each_pair's_order": {"agree": 1, "disagree": 0}, "mean_difference": -0.392, "mean_absolute_difference_as_percent_of_the_mean_size": 18.1, "mean_absolute_difference_in_changes_between_members_as_percent_of_their_mean_size": 13.2}, "LDA against r²SCAN+rVV10": {"on_each_member's_sign": {"agree": 2, "disagree": 0}, "on_each_pair's_order": {"agree": 1, "disagree": 0}, "mean_difference": -0.41, "mean_absolute_difference_as_percent_of_the_mean_size": 18.9, "mean_absolute_difference_in_changes_between_members_as_percent_of_their_mean_size": 57.7}, "one-shot HSE06 against r²SCAN+rVV10": {"on_each_member's_sign": {"agree": 2, "disagree": 0}, "on_each_pair's_order": {"agree": 1, "disagree": 0}, "mean_difference": -0.192, "mean_absolute_difference_as_percent_of_the_mean_size": 8.9, "mean_absolute_difference_in_changes_between_members_as_percent_of_their_mean_size": 26.8}, "HSE06 against r²SCAN+rVV10": {"on_each_member's_sign": {"agree": 2, "disagree": 0}, "on_each_pair's_order": {"agree": 1, "disagree": 0}, "mean_difference": -0.203, "mean_absolute_difference_as_percent_of_the_mean_size": 9.3, "mean_absolute_difference_in_changes_between_members_as_percent_of_their_mean_size": 26.1}}}, {"quantity": "the film's energy over the compound's usual crystal, against free O2 at 0 K, in meV per cation", "methods_and_checks": ["Single points, in VASP unless another code is named, on r²SCAN+rVV10 structures that the learned potential PET-MAD searched, at 0 K with static nuclei. One-shot HSE06 is HSE06's energy and levels on r²SCAN+rVV10's orbitals, without self-consistency. It hasn't been checked against measurements. A search with twice the effort, from another seed, found a lower form, by over 0.02 J/m², in 3 of 34 films with an ending or moved ions that keep their phase. The largest gain was 0.09 J/m², or 8% of their mean surface energy. The records give the forms so found, but a film with no such start may have missed as much."], "members": [{"member": "n = 1", "note": "The bare film that its change counts from is only metastable, 0.06 J/m² over one that has left the phase, in r²SCAN+rVV10.", "r²SCAN+rVV10": 559.2, "r²SCAN": 523.4, "PBEsol": 478.3, "LDA": 487.1, "one-shot HSE06": 521.0, "HSE06": 519.3}, {"member": "n = 2", "note": "The bare film that its change counts from is only metastable, 0.06 J/m² over one that has left the phase, in r²SCAN+rVV10.", "r²SCAN+rVV10": 669.0, "r²SCAN": 648.5, "PBEsol": 573.8, "LDA": 533.4, "one-shot HSE06": 660.3, "HSE06": 657.8}], "agreement": {"margin": 3.0, "all methods": {"on_each_member's_sign": {"agree": 2, "disagree": 0}, "on_each_pair's_order": {"agree": 1, "disagree": 0}}, "r²SCAN against r²SCAN+rVV10": {"on_each_member's_sign": {"agree": 2, "disagree": 0}, "on_each_pair's_order": {"agree": 1, "disagree": 0}, "mean_difference": -28.2, "mean_absolute_difference_as_percent_of_the_mean_size": 4.6, "mean_absolute_difference_in_changes_between_members_as_percent_of_their_mean_size": 13.9}, "PBEsol against r²SCAN+rVV10": {"on_each_member's_sign": {"agree": 2, "disagree": 0}, "on_each_pair's_order": {"agree": 1, "disagree": 0}, "mean_difference": -88.1, "mean_absolute_difference_as_percent_of_the_mean_size": 14.3, "mean_absolute_difference_in_changes_between_members_as_percent_of_their_mean_size": 13.0}, "LDA against r²SCAN+rVV10": {"on_each_member's_sign": {"agree": 2, "disagree": 0}, "on_each_pair's_order": {"agree": 1, "disagree": 0}, "mean_difference": -104.0, "mean_absolute_difference_as_percent_of_the_mean_size": 16.9, "mean_absolute_difference_in_changes_between_members_as_percent_of_their_mean_size": 57.8}, "one-shot HSE06 against r²SCAN+rVV10": {"on_each_member's_sign": {"agree": 2, "disagree": 0}, "on_each_pair's_order": {"agree": 1, "disagree": 0}, "mean_difference": -23.5, "mean_absolute_difference_as_percent_of_the_mean_size": 3.8, "mean_absolute_difference_in_changes_between_members_as_percent_of_their_mean_size": 26.9}, "HSE06 against r²SCAN+rVV10": {"on_each_member's_sign": {"agree": 2, "disagree": 0}, "on_each_pair's_order": {"agree": 1, "disagree": 0}, "mean_difference": -25.6, "mean_absolute_difference_as_percent_of_the_mean_size": 4.2, "mean_absolute_difference_in_changes_between_members_as_percent_of_their_mean_size": 26.1}}}, {"quantity": "the film's gap, in eV", "methods_and_checks": ["Single points, in VASP unless another code is named, on r²SCAN+rVV10 structures that the learned potential PET-MAD searched, at 0 K with static nuclei. One-shot HSE06 is HSE06's energy and levels on r²SCAN+rVV10's orbitals, without self-consistency. The crystals' ionisation energies in HSE06, one-shot or self-consistent, against 9 from photoemission on oxides and GaN: 7% off on average (our mark is 10%), and 3 are too large in size; the changes between them are 71% off (mark 50%), and 24 of 27 go the right way. This missed our marks. A search with twice the effort, from another seed, found a lower form, by over 0.02 J/m², in 3 of 34 films with an ending or moved ions that keep their phase. The largest gain was 0.09 J/m², or 8% of their mean surface energy. The records give the forms so found, but a film with no such start may have missed as much. One-shot gaps are wider than self-consistent ones by 10% in TiO2, 32% in CeO2, and within 5% of them in our other compounds that had both."], "members": [{"member": "n = 1", "note": "The bare film that its change counts from is only metastable, 0.06 J/m² over one that has left the phase, in r²SCAN+rVV10.", "r²SCAN+rVV10": 4.56, "one-shot HSE06": 5.99, "HSE06": 5.87}, {"member": "n = 2", "note": "The bare film that its change counts from is only metastable, 0.06 J/m² over one that has left the phase, in r²SCAN+rVV10.", "r²SCAN+rVV10": 3.81, "one-shot HSE06": 5.21, "HSE06": 5.04}], "agreement": {"margin": 0.05, "all methods": {"on_each_member's_sign": {"agree": 2, "disagree": 0}, "on_each_pair's_order": {"agree": 1, "disagree": 0}}, "one-shot HSE06 against r²SCAN+rVV10": {"on_each_member's_sign": {"agree": 2, "disagree": 0}, "on_each_pair's_order": {"agree": 1, "disagree": 0}, "mean_difference": 1.42, "mean_absolute_difference_as_percent_of_the_mean_size": 33.8, "mean_absolute_difference_in_changes_between_members_as_percent_of_their_mean_size": 4.0}, "HSE06 against r²SCAN+rVV10": {"on_each_member's_sign": {"agree": 2, "disagree": 0}, "on_each_pair's_order": {"agree": 1, "disagree": 0}, "mean_difference": 1.27, "mean_absolute_difference_as_percent_of_the_mean_size": 30.3, "mean_absolute_difference_in_changes_between_members_as_percent_of_their_mean_size": 10.7}}}, {"quantity": "the crystal's ionisation energy through the film's faces, as their mean, in eV", "methods_and_checks": ["Single points, in VASP unless another code is named, on r²SCAN+rVV10 structures that the learned potential PET-MAD searched, at 0 K with static nuclei. One-shot HSE06 is HSE06's energy and levels on r²SCAN+rVV10's orbitals, without self-consistency. The crystals' ionisation energies in HSE06, one-shot or self-consistent, against 9 from photoemission on oxides and GaN: 7% off on average (our mark is 10%), and 3 are too large in size; the changes between them are 71% off (mark 50%), and 24 of 27 go the right way. This missed our marks. A search with twice the effort, from another seed, found a lower form, by over 0.02 J/m², in 3 of 34 films with an ending or moved ions that keep their phase. The largest gain was 0.09 J/m², or 8% of their mean surface energy. The records give the forms so found, but a film with no such start may have missed as much. One-shot gaps are wider than self-consistent ones by 10% in TiO2, 32% in CeO2, and within 5% of them in our other compounds that had both."], "members": [{"member": "n = 1", "note": "The bare film that its change counts from is only metastable, 0.06 J/m² over one that has left the phase, in r²SCAN+rVV10.", "r²SCAN+rVV10": 7.82, "one-shot HSE06": 8.57, "HSE06": 8.59}, {"member": "n = 2", "note": "The bare film that its change counts from is only metastable, 0.06 J/m² over one that has left the phase, in r²SCAN+rVV10.", "r²SCAN+rVV10": 9.13, "one-shot HSE06": 9.89, "HSE06": 10.0}], "agreement": {"margin": 0.05, "all methods": {"on_each_member's_sign": {"agree": 2, "disagree": 0}, "on_each_pair's_order": {"agree": 1, "disagree": 0}}, "one-shot HSE06 against r²SCAN+rVV10": {"on_each_member's_sign": {"agree": 2, "disagree": 0}, "on_each_pair's_order": {"agree": 1, "disagree": 0}, "mean_difference": 0.755, "mean_absolute_difference_as_percent_of_the_mean_size": 8.9, "mean_absolute_difference_in_changes_between_members_as_percent_of_their_mean_size": 0.8}, "HSE06 against r²SCAN+rVV10": {"on_each_member's_sign": {"agree": 2, "disagree": 0}, "on_each_pair's_order": {"agree": 1, "disagree": 0}, "mean_difference": 0.82, "mean_absolute_difference_as_percent_of_the_mean_size": 9.7, "mean_absolute_difference_in_changes_between_members_as_percent_of_their_mean_size": 7.6}}}, {"quantity": "the energy of the change from the bare film, against free O2 at 0 K, in eV for each (O added as a peroxide)", "methods_and_checks": ["Single points, in VASP unless another code is named, on r²SCAN+rVV10 structures that the learned potential PET-MAD searched, at 0 K with static nuclei. One-shot HSE06 is HSE06's energy and levels on r²SCAN+rVV10's orbitals, without self-consistency. It hasn't been checked against measurements. A search with twice the effort, from another seed, found a lower form, by over 0.02 J/m², in 3 of 34 films with an ending or moved ions that keep their phase. The largest gain was 0.09 J/m², or 8% of their mean surface energy. The records give the forms so found, but a film with no such start may have missed as much."], "members": [{"member": "n = 1", "note": "The bare film that its change counts from is only metastable, 0.06 J/m² over one that has left the phase, in r²SCAN+rVV10.", "r²SCAN+rVV10": -0.046, "r²SCAN": 0.087, "PBEsol": -0.065, "LDA": -0.384, "one-shot HSE06": 0.281, "HSE06": 0.277}, {"member": "n = 2", "note": "The bare film that its change counts from is only metastable, 0.06 J/m² over one that has left the phase, in r²SCAN+rVV10.", "r²SCAN+rVV10": 0.306, "r²SCAN": 0.419, "PBEsol": 0.254, "LDA": -0.053, "one-shot HSE06": 0.558, "HSE06": 0.554}], "agreement": {"margin": 0.03, "all methods": {"on_each_member's_sign": {"agree": 0, "disagree": 2}, "on_each_pair's_order": {"agree": 1, "disagree": 0}}, "r²SCAN against r²SCAN+rVV10": {"on_each_member's_sign": {"agree": 1, "disagree": 1}, "on_each_pair's_order": {"agree": 1, "disagree": 0}, "mean_difference": 0.123, "mean_absolute_difference_as_percent_of_the_mean_size": 69.9, "mean_absolute_difference_in_changes_between_members_as_percent_of_their_mean_size": 5.7}, "PBEsol against r²SCAN+rVV10": {"on_each_member's_sign": {"agree": 2, "disagree": 0}, "on_each_pair's_order": {"agree": 1, "disagree": 0}, "mean_difference": -0.0355, "mean_absolute_difference_as_percent_of_the_mean_size": 20.2, "mean_absolute_difference_in_changes_between_members_as_percent_of_their_mean_size": 9.4}, "LDA against r²SCAN+rVV10": {"on_each_member's_sign": {"agree": 1, "disagree": 1}, "on_each_pair's_order": {"agree": 1, "disagree": 0}, "mean_difference": -0.349, "mean_absolute_difference_as_percent_of_the_mean_size": 198.0, "mean_absolute_difference_in_changes_between_members_as_percent_of_their_mean_size": 6.0}, "one-shot HSE06 against r²SCAN+rVV10": {"on_each_member's_sign": {"agree": 1, "disagree": 1}, "on_each_pair's_order": {"agree": 1, "disagree": 0}, "mean_difference": 0.29, "mean_absolute_difference_as_percent_of_the_mean_size": 164.5, "mean_absolute_difference_in_changes_between_members_as_percent_of_their_mean_size": 21.3}, "HSE06 against r²SCAN+rVV10": {"on_each_member's_sign": {"agree": 1, "disagree": 1}, "on_each_pair's_order": {"agree": 1, "disagree": 0}, "mean_difference": 0.286, "mean_absolute_difference_as_percent_of_the_mean_size": 162.2, "mean_absolute_difference_in_changes_between_members_as_percent_of_their_mean_size": 21.3}}}, {"quantity": "the mean surface stress, in N/m", "methods_and_checks": ["Single points, in VASP unless another code is named, on r²SCAN+rVV10 structures that the learned potential PET-MAD searched, at 0 K with static nuclei. One-shot HSE06 is HSE06's energy and levels on r²SCAN+rVV10's orbitals, without self-consistency. It hasn't been checked against measurements. A search with twice the effort, from another seed, found a lower form, by over 0.02 J/m², in 3 of 34 films with an ending or moved ions that keep their phase. The largest gain was 0.09 J/m², or 8% of their mean surface energy. The records give the forms so found, but a film with no such start may have missed as much."], "members": [{"member": "n = 1", "note": "The bare film that its change counts from is only metastable, 0.06 J/m² over one that has left the phase, in r²SCAN+rVV10.", "r²SCAN+rVV10": 1.16}, {"member": "n = 2", "note": "The bare film that its change counts from is only metastable, 0.06 J/m² over one that has left the phase, in r²SCAN+rVV10.", "r²SCAN+rVV10": -1.58}]}, {"quantity": "the polar shift in the film's middle, as a percentage of the crystal's", "methods_and_checks": ["Single points, in VASP unless another code is named, on r²SCAN+rVV10 structures that the learned potential PET-MAD searched, at 0 K with static nuclei. One-shot HSE06 is HSE06's energy and levels on r²SCAN+rVV10's orbitals, without self-consistency. It hasn't been checked against measurements. A search with twice the effort, from another seed, found a lower form, by over 0.02 J/m², in 3 of 34 films with an ending or moved ions that keep their phase. The largest gain was 0.09 J/m², or 8% of their mean surface energy. The records give the forms so found, but a film with no such start may have missed as much."], "members": [{"member": "n = 1", "note": "The bare film that its change counts from is only metastable, 0.06 J/m² over one that has left the phase, in r²SCAN+rVV10.", "r²SCAN+rVV10": 89.0}, {"member": "n = 2", "note": "The bare film that its change counts from is only metastable, 0.06 J/m² over one that has left the phase, in r²SCAN+rVV10.", "r²SCAN+rVV10": 91.0}]}]}